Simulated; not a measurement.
{"formula": "W3MoMn8", "space_group": "P3m1", "property": "relaxed structure and formation energy", "method": {"name": "r²SCAN", "program": "dft", "known_error": "On magnetic metals in our tests, it missed measured formation enthalpies by 0.08 eV per atom and volumes by 2% on average. Its competing phases and elements may have used any of our builds. Put on one zero, their energies agreed within 0.13 meV per atom in nine of ten, but about one magnetic run in fifty ended in another state."}, "notes": ["A learned potential took the relaxation's first steps, and DFT finished it. No distortion of lower symmetry was looked for, except any that an order of spins or orbitals brings, so the crystal may be unstable against one.", "The values with spin–orbit coupling rest on a further run, with no atom moved and the spins started along c. All the others leave it out.", "The hull is built from a list of measured and predicted phases of these elements, in the same method. Most of those were relaxed by a learned potential and then loosely by DFT, which in a few left the potential's cell as it was.", "In our tests the cohesive energies of 22 transition metals missed by 0.4 eV per atom on average, and a compound carries its elements' errors in proportion.", "The states at the Fermi level are averaged over about 0.1 eV.", "A label such as W1 counts that element's sites, in the structure's order.", "The formation energy is relative to bcc W, bcc Mo and antiferromagnetic δ-Mn (lower in r²SCAN than its usual form).", "Our list of phases has no other structure of this formula, so none was compared.", "r²SCAN can give a metal moments that are too large, or that the real one lacks, and can choose the wrong order."], "caution": "Some of these results are doubtful; see the notes after them.", "values": {"formation_energy_eV_per_atom": 0.119, "energy_above_hull_meV_per_atom": 121, "cohesive_energy_eV_per_atom": 4.49, "band_gap_eV": 0.0, "states_at_fermi_level_per_eV_per_atom": 0.88, "unenhanced_sommerfeld_coefficient_mJ_per_K2_per_mol_of_atoms": 2.08, "density_g_per_cm3": 11.58, "volume_Å3_per_atom": 12.99, "magnetic_order": "ferrimagnetic", "kind_of_order_is_decided_in_this_method": false, "net_moment_μB_per_formula_unit": 0.57, "formation_energy_with_spin_orbit_eV_per_atom": 0.124, "band_gap_with_spin_orbit_eV": 0.0, "states_at_fermi_level_with_spin_orbit_per_eV_per_atom": 0.93, "dimensions_of_bonding": 3, "is_polar": true, "nearest_neighbours_Å": {"Mn–Mn": 2.33, "W–Mn": 2.79, "Mo–Mn": 2.8}, "neighbours": {"W1": "12 Mn (6 at 2.80, 3 at 2.81 and 3 at 2.82 Å), 1 W at 2.88 Å and 3 Mo at 2.95 Å", "W2": "12 Mn (9 at 2.80 and 3 at 2.82 Å) and 4 W (1 at 2.88 and 3 at 2.95 Å)", "W3": "12 Mn (3 at 2.79, 6 at 2.80 and 3 at 2.82 Å), 1 Mo at 2.90 Å and 3 W at 2.95 Å", "Mo": "12 Mn (6 at 2.80, 3 at 2.81 and 3 at 2.82 Å) and 4 W (1 at 2.90 and 3 at 2.95 Å)", "Mn1": "6 Mn (3 at 2.41 and 3 at 2.42 Å) and 6 W at 2.82 Å [icosahedron]", "Mn2": "6 Mn at 2.42 Å, 3 Mo at 2.82 Å and 3 W at 2.82 Å [icosahedron]", "Mn3": "6 Mn (2 at 2.33, 2 at 2.42 and 2 at 2.47 Å), 5 W (1 at 2.79 and 4 at 2.80 Å) and 1 Mo at 2.81 Å [icosahedron]", "Mn4": "6 Mn at 2.33 to 2.47 Å, 4 W (3 at 2.80 and 1 at 2.81 Å) and 2 Mo at 2.80 Å [icosahedron]"}, "lowest_mixture_of_other_formulas": [{"formula": "Mn", "share_of_atoms": 0.667}, {"formula": "W7Mo", "space_group": "R-3m", "share_of_atoms": 0.222, "formation_energy_eV_per_atom": -0.003, "structure_is_from": "Alexandria"}, {"formula": "WMo", "space_group": "Pm-3m", "share_of_atoms": 0.111, "formation_energy_eV_per_atom": -0.008, "structure_is_from": "OQMD"}], "energy_above_that_mixture_meV_per_atom": 121}, "structure": {"cell": {"a": 4.803, "c": 7.804}, "sites": [["W", "1a", 0, 0, 0], ["W", "1a", 0, 0, 0.3696], ["W", "1b", "1/3", "2/3", 0.4983], ["Mo", "1b", "1/3", "2/3", 0.8694], ["Mn", "1c", "2/3", "1/3", 0.435], ["Mn", "1c", "2/3", "1/3", 0.9346], ["Mn", "3d", 0.4953, 0.5047, 0.185], ["Mn", "3d", 0.8383, 0.1617, 0.6838]], "relaxed_in": "r²SCAN", "before_relaxation": {"source": "a guess, made by putting other elements into another crystal's structure, and relaxing or resizing it with learned potentials", "space_group": "P3m1", "cell": {"a": 4.751, "c": 7.734}, "sites": [["W", "1a", 0, 0, 0], ["W", "1a", 0, 0, 0.3593], ["W", "1b", "1/3", "2/3", 0.4922], ["Mo", "1b", "1/3", "2/3", 0.8642], ["Mn", "1c", "2/3", "1/3", 0.4424], ["Mn", "1c", "2/3", "1/3", 0.9168], ["Mn", "3d", 0.4986, 0.5014, 0.1796], ["Mn", "3d", 0.841, 0.159, 0.6789]]}}, "notes_on_the_results": {"notes": ["The relaxed crystal is itself among the listed phases, one built by analogy with a form of W₃ReMn₈.", "The magnetic order is undecided, since the lowest states are too close to rank with confidence.", "In its magnetic order, a distortion strains the crystal by up to 0.8% and shifts atoms by up to 0.07 Å, which is averaged out in the structure that is given."]}, "run_times": {"relaxation_and_ground_state": ["The learned potential PET-OMat, first guess at the structure, which DFT may not use (12 atoms): 9 s on 4 vCPUs (AMD EPYC).", "r²SCAN single point (12 atoms, 75 k-points, spin-polarised): 6.3 min on 4 vCPUs (Intel Xeon).", "r²SCAN single point (12 atoms, 240 k-points, spin-polarised, light settings): 3.1 min on 16 vCPUs (AMD EPYC).", "r²SCAN relaxation, 9 runs: from 18 s (12 atoms, 288 k-points, 6 steps) to 78 s (12 atoms, 288 k-points, spin-polarised, 8 steps) on 16 vCPUs, summing to 6.5 min.", "r²SCAN single point, 15 runs (12 atoms, light settings): from 27 s (243 k-points) to 2.1 min (240 k-points, spin-polarised) on 4 vCPUs (Intel Xeon), summing to 15 min.", "r²SCAN single point, 44 runs (spin-polarised): from 11 s to 99 s (both of those: 12 atoms, 243 k-points, light settings) on 16 vCPUs, summing to 23 min.", "r²SCAN single point, with its SCF unconverged (12 atoms, 240 k-points, spin-polarised, light settings): 8.5 min on 4 vCPUs (Intel Xeon).", "r²SCAN single point with band energies (12 atoms, 576 k-points, bands at 369 k-points, spin-polarised): 66 s on 16 vCPUs (AMD EPYC).", "r²SCAN single point with density of states (12 atoms, 144 k-points, 1,152-point k-mesh for the density of states, spin-polarised): 41 s on 16 vCPUs (AMD EPYC).", "r²SCAN+SOC single point with density of states (12 atoms, 144 k-points, 1,152-point k-mesh for the density of states): 3.9 min on 16 vCPUs (Intel Xeon).", "Together these used 12 vCPU-hours."]}}